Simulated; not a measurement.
{"formula": "Ba2MgWO6", "space_group": "Fm-3m", "property": "relaxed structure and ground state", "method": {"name": "BEEF-vdW", "program": "VASP 6.6.1", "in_general": "The crystal is relaxed with density functional theory in VASP, a plane-wave PAW code, using BEEF-vdW, a nonlocal van der Waals functional that was trained on molecules, solids and surfaces, with spin. DFT starts from a learned potential's guess (PET-MAD or PET-OMat) where that lies near the starting structure, and from the starting structure too where the guess goes far. A few collinear magnetic orders are tried wherever a moment survives, and the relaxation keeps the starting symmetry unless such an order lowers it. All this is at 0 K, for perfectly ordered crystals, without zero-point energy, spin–orbit coupling or a Hubbard U. VASP gives the energies, forces and stresses, and our own optimiser moves the atoms and the cell, with the stress corrected for the finite cutoff."}, "structure": {"cell": {"a": 8.203}, "sites": [["Ba", "8c", 0.25, 0.25, 0.25], ["Mg", "4a", 0, 0, 0], ["W", "4b", 0.5, 0.5, 0.5], ["O", "24e", 0.2624, 0, 0]], "relaxed_in": "BEEF-vdW", "starting_structure": "a measured one from the Crystallography Open Database", "before_relaxation": {"space_group": "Fm-3m", "cell": {"a": 8.108}, "sites": [["Ba", "8c", 0.25, 0.25, 0.25], ["Mg", "4a", 0, 0, 0], ["W", "4b", 0.5, 0.5, 0.5], ["O", "24e", 0.262, 0, 0]]}}, "values": {"volume_Å3_per_atom": 13.8, "density_g_per_cm3": 6.96, "formation_energy_eV_per_atom": -2.802, "band_gap_eV": 2.93, "least_direct_gap_eV": 2.98, "magnetic_order": "none"}, "measured": ["Measured at an unlisted temperature: a = 8.108 Å (Day et al., Journal of Solid State Chemistry, 2011; COD 1563080). The relaxed volume is 3.6% larger. In the measured cell, the relaxed fractional coordinates put every atom within 0.01 Å of its measured place."], "notes_on_the_results": {"notes": ["Relaxed Ba₂MgWO₆: space group Fm-3m, 10 atoms in the primitive cell, 13.80 Å³ per atom, 6.96 g/cm³", "Neighbours: Ba has 12 O at 2.90 Å [BaO₁₂ cuboctahedron]. Mg has 6 O at 2.15 Å [MgO₆ octahedron]. W has 6 O at 1.95 Å [WO₆ octahedron]. O has 1 W at 1.95 Å, 1 Mg at 2.15 Å and 4 Ba at 2.90 Å. The shortest Ba–Mg distance is 3.55 Å and Ba–W 3.55 Å.", "Formation energy: −2.802 eV per atom, from bcc Ba (space group Im-3m), hcp Mg (space group P6_3/mmc), bcc W (space group Im-3m) and O₂ molecules.", "Magnetism: no moments survive from a start with parallel spins.", "Band gap (BEEF-vdW): 2.93 eV, indirect, from Γ to X. The least direct gap is 2.98 eV, at X."]}, "run_times": {"this_calculation": ["VASP, BEEF-vdW single point, 2 runs (10 atoms): 43 s (5×5×5 k-mesh) and 57 s (4×4×4 k-mesh, spin-polarised, light settings) on 16 vCPUs.", "The learned potential PET-OMat, finite-difference Hessian to precondition DFT's relaxation (10 atoms): 10 s on 4 vCPUs (AMD EPYC).", "VASP, BEEF-vdW relaxation (10 atoms, 4×4×4 k-mesh, 3 steps): 1.9 min on 16 vCPUs (AMD EPYC).", "VASP, BEEF-vdW single point with band energies (10 atoms, 4×4×4 k-mesh, bands at 51 k-points): 71 s on 16 vCPUs (Intel Xeon).", "Together these used 76 vCPU-minutes."]}}